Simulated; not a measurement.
{"formula": "SrCu3Sn2", "space_group": "C2/m", "property": "relaxed structure and formation energy", "method": {"name": "r²SCAN", "program": "dft", "known_error": "On alloys and other crystals with few anions or none in our tests, it missed measured formation enthalpies by 0.05 eV per atom and volumes by 1.5% on average. Its competing phases and elements may have used any of our builds. Put on one zero, their energies agreed within 0.13 meV per atom in nine of ten, but about one magnetic run in fifty ended in another state."}, "notes": ["A learned potential took the relaxation's first steps, and DFT finished it. No distortion of lower symmetry was looked for, except any that an order of spins or orbitals brings, so the crystal may be unstable against one.", "The values with spin–orbit coupling rest on a further run, with no atom moved. All the others leave it out.", "The hull is built from a list of measured and predicted phases of these elements, in the same method. Most of those were relaxed by a learned potential and then loosely by DFT, which in a few left the potential's cell as it was.", "In our tests the cohesive energies of 22 transition metals missed by 0.4 eV per atom on average, and a compound carries its elements' errors in proportion.", "The states at the Fermi level are averaged over about 0.1 eV.", "A label such as Cu1 counts that element's sites, in the structure's order.", "The formation energy is relative to fcc Sr (ferromagnetic in r²SCAN, unlike the real metal; the moments lower that metal by about 8 meV per Sr atom), fcc Cu and grey Sn.", "Our list of phases has no other structure of this formula, so none was compared.", "r²SCAN puts grey tin, the reference for Sn, about 0.1 eV per atom too far below white tin, the metal (against the real difference in Mehl et al., arXiv:2010.07168). So a metal's formation energy can be about 0.1 eV too high for each Sn atom, as our fit to measured intermetallics also finds, with a wide scatter. That changes its energy above the hull only where elemental Sn is a competing phase."], "values": {"formation_energy_eV_per_atom": -0.243, "energy_above_hull_meV_per_atom": 69, "cohesive_energy_eV_per_atom": 3.58, "band_gap_eV": 0.0, "states_at_fermi_level_per_eV_per_atom": 0.36, "unenhanced_sommerfeld_coefficient_mJ_per_K2_per_mol_of_atoms": 0.85, "density_g_per_cm3": 6.8, "volume_Å3_per_atom": 21.0, "magnetic_order": "none", "formation_energy_with_spin_orbit_eV_per_atom": -0.243, "band_gap_with_spin_orbit_eV": 0.0, "states_at_fermi_level_with_spin_orbit_per_eV_per_atom": 0.36, "dimensions_of_bonding": 3, "is_polar": false, "nearest_neighbours_Å": {"Cu–Cu": 2.37, "Cu–Sn": 2.55, "Sr–Cu": 3.18}, "neighbours": {"Sr": "8 Cu (4 at 3.18 to 3.44 and 4 at 3.87 to 4.00 Å) and 7 Sn at 3.40 to 3.68 Å [1 more Sn at 4.14 Å]", "Cu1": "5 Cu (1 at 2.37, 2 at 2.61 and 2 at 2.97 Å), 4 Sn (2 at 2.55, 1 at 2.85 and 1 at 2.94 Å) and 1 Sr at 3.18 Å", "Cu2": "4 Sn (1 at 2.61, 1 at 2.66 and 2 at 2.70 Å), 3 Cu (1 at 2.62 and 2 at 2.69 Å) and 3 Sr (1 at 3.25 and 2 at 3.44 Å)", "Cu3": "6 Cu (4 at 2.57 to 2.62 and 2 at 2.97 Å), 4 Sn (2 at 2.62, 1 at 2.67 and 1 at 2.84 Å) and 3 Sr (2 at 3.96 and 1 at 4.00 Å)", "Sn1": "7 Cu at 2.61 to 2.94 Å and 3 Sr (2 at 3.48 and 1 at 3.55 Å) [1 more Sr at 4.14 Å]", "Sn2": "5 Cu at 2.55 to 2.84 Å, 1 Sn at 3.00 Å and 4 Sr (2 at 3.40 and 2 at 3.68 Å)"}, "lowest_mixture_of_other_formulas": [{"formula": "SrCu2Sn2", "space_group": "C2/m", "share_of_atoms": 0.833, "formation_energy_eV_per_atom": -0.374, "structure_is_from": "the Materials Project"}, {"formula": "Cu", "share_of_atoms": 0.167}], "energy_above_that_mixture_meV_per_atom": 69}, "structure": {"cell": {"a": 16.619, "b": 4.361, "c": 7.66, "beta": 114.78}, "sites": [["Sr", "4i", 0.1537, 0, 0.0902], ["Cu", "4i", 0.0057, 0, 0.6596], ["Cu", "4i", 0.3018, 0, 0.5323], ["Cu", "4i", 0.4177, 0, 0.3827], ["Sn", "4i", 0.1749, 0, 0.6482], ["Sn", "4i", 0.4704, 0, 0.7861]], "relaxed_in": "r²SCAN", "before_relaxation": {"source": "a calculated one from the Alexandria database", "space_group": "C2/m", "cell": {"a": 16.792, "b": 4.431, "c": 7.693, "beta": 115.08}, "sites": [["Sr", "4i", 0.1537, 0, 0.0926], ["Cu", "4i", 0.0081, 0, 0.6642], ["Cu", "4i", 0.3013, 0, 0.5319], ["Cu", "4i", 0.4157, 0, 0.3734], ["Sn", "4i", 0.1738, 0, 0.6457], ["Sn", "4i", 0.4699, 0, 0.7855]]}}, "notes_on_the_results": {"notes": ["No lower state came from starting with parallel spins."]}, "run_times": {"relaxation_and_ground_state": ["The learned potential PET-MAD, first guess at the structure, which DFT may not use (12 atoms): 10 s on 4 vCPUs (Intel Xeon).", "r²SCAN single point, 2 runs (12 atoms): 22 s (135 k-points, light settings) and 31 s (48 k-points, spin-polarised) on 4 vCPUs (Intel Xeon).", "r²SCAN single point, 3 runs (12 atoms): from 13 s (135 k-points, spin-polarised, light settings) to 17 s (384 k-points) on 16 vCPUs (Intel Xeon), summing to 44 s.", "r²SCAN relaxation, 2 runs (12 atoms, 5 steps): 22 s (160 k-points) and 25 s (384 k-points) on 16 vCPUs (Intel Xeon).", "r²SCAN single point with band energies (12 atoms, 200 k-points, bands at 282 k-points): 31 s on 16 vCPUs (Intel Xeon).", "r²SCAN single point with density of states (12 atoms, 80 k-points, 640-point k-mesh for the density of states): 24 s on 16 vCPUs (Intel Xeon).", "r²SCAN+SOC single point with density of states (12 atoms, 80 k-points, 640-point k-mesh for the density of states): 87 s on 16 vCPUs (Intel Xeon).", "Together these used 66 vCPU-minutes."]}}